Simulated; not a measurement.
{"formula": "Na3Ba2SrAs2P", "space_group": "Amm2", "property": "electric field gradients and quadrupole couplings", "method": {"name": "r²SCAN+rVV10", "program": "dft", "known_error": "In our tests on 74 crystals, 83 quadrupole couplings of various elements lay typically 10% from the measured ones, and within 25% four times in five, though small ones can be far off."}, "notes": ["The gradients are for atoms at rest. Vzz is the tensor's principal value of largest size. A coupling is the size of eQVzz/h, for the isotope's tabulated quadrupole moment Q (Stone, IAEA, INDC(NDS)-0833, 2021). A site's number counts its element's sites in the structure's order.", "The remaining notes are on the crystal's structure and ground state.", "The gap in r²SCAN+rVV10 is typically 20 to 30% too narrow, by our tests."], "caution": "Some of these results are doubtful; see the notes after them.", "values": {"sites": {"Na1": {"Vzz_1e21_V_per_m2": -0.72, "asymmetry": 0.12, "isotope": "23Na", "quadrupole_coupling_size_MHz": 1.81, "highest_NQR_line_MHz": 0.906}, "Na2": {"Vzz_1e21_V_per_m2": 0.45, "asymmetry": 0.81, "isotope": "23Na", "quadrupole_coupling_size_MHz": 1.14, "highest_NQR_line_MHz": 0.63}, "Ba": {"Vzz_1e21_V_per_m2": 10.6, "asymmetry": 0.07, "isotope": "137Ba", "quadrupole_coupling_size_MHz": 60.2, "highest_NQR_line_MHz": 30.1}, "Sr": {"Vzz_1e21_V_per_m2": 5.04, "asymmetry": 0.05, "isotope": "87Sr", "quadrupole_coupling_size_MHz": 37.2, "highest_NQR_line_MHz": 6.19}, "As": {"Vzz_1e21_V_per_m2": -3.09, "asymmetry": 0.84, "Vzz_axis": "along a", "isotope": "75As", "quadrupole_coupling_size_MHz": 23.2, "highest_NQR_line_MHz": 12.9}, "P": {"Vzz_1e21_V_per_m2": -0.48, "asymmetry": 0.37}}}, "structure": {"cell": {"a": 4.671, "b": 13.651, "c": 7.976}, "sites": [["Na", "2a", 0, 0, 0], ["Na", "4d", 0, 0.1179, 0.3615], ["Ba", "4e", 0.5, 0.2055, 0.0332], ["Sr", "2b", 0.5, 0, 0.6463], ["As", "4d", 0, 0.1613, 0.7368], ["P", "2b", 0.5, 0, 0.2482]], "relaxed_in": "r²SCAN+rVV10", "starting_structure": "a calculated one from the Open Quantum Materials Database"}, "ground_state": {"method": "r²SCAN+rVV10", "program": "dft", "energy_above_hull_meV_per_atom": 9, "magnetic_order": "none"}, "notes_on_the_results": {"notes": ["By Löwdin's projections, As's p orbital along the axis of Vzz holds 1.40 electrons, and the two across it 1.41 each on average. These counts move charge from anions to cations, so they compare only between sites with like neighbours, and to about 0.03 electron. In our tests an imbalance of under 0.2 electron followed the gradient poorly.", "Where the asymmetry is near 1, Vzz's sign and axis say little."]}, "run_times": {"this_property": ["r²SCAN+rVV10 single point with electric field gradients (9 atoms, 144 k-points): 19 s on 4 vCPUs (AMD EPYC).", "r²SCAN+rVV10 single point (9 atoms, 144 k-points): 41 s on 4 vCPUs (Intel Xeon).", "Together these used 4.0 vCPU-minutes."]}}